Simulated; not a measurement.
{"formula": "CoFe2F8", "space_group": "I-42m", "property": "magnetic ordering temperature, exchange couplings and magnons", "method": {"name": "r²SCAN+U (U = 2.3 eV on Co and 2.5 eV on Fe) fit to collinear orders' energies, with a classical Monte Carlo", "program": "The DFT code and UppASD 6.0.2", "known_error": "On oxides and fluorides with a U it was mostly too low, and came within a quarter of the measured ordering temperature for 7 of 9 in our first test but only 1 of 11 in a second, where it gave 0.1 to 2 times the measured one, and it was far too high for a ferromagnetic iodide."}, "notes": ["The couplings are from the energies of collinear orders, with the relaxed crystal held. 23 runs were made, in cells of up to 22 atoms. The k-meshes have 36 to 75 points.", "The magnons are from linear spin-wave theory without anisotropy.", "The Curie–Weiss temperature is much rougher than an ordering temperature, and can have the wrong sign where couplings compete.", "A coupling's neighbours are the number of such pairs that an atom of its first site has, on average.", "With a U the couplings and magnons may still be too strong. Classical spins order too low, which can hide that in the temperature.", "The remaining notes are on the crystal's structure and ground state.", "In our tests on five chlorides and bromides, the gap in r²SCAN with a U was up to 1.5 eV too narrow. We have tested no fluoride, whose gap may be several eV too narrow.", "r²SCAN+U can choose the wrong magnetic order, or give one to a crystal that really has none."], "caution": "Some of these results are doubtful; see the notes after them.", "structure": {"cell": {"a": 4.654, "c": 11.255}, "sites": [["Co", "2a", 0, 0, 0], ["Fe", "4e", 0, 0, 0.3227], ["F", "8i", 0.2052, 0.2052, 0.1904], ["F", "8i", 0.223, 0.223, 0.4289]], "relaxed_in": "r²SCAN+U (U = 2.3 eV on Co and 2.5 eV on Fe)", "starting_structure": "a calculated one from the Open Quantum Materials Database"}, "values": {"neel_temperature_K": 209, "mean_field_temperature_K": 302, "curie_weiss_temperature_K": -333, "model_keeps_the_order": true, "magnon_bandwidth_meV": 39, "fastest_magnon_speed_km_per_s": 13, "slowest_magnon_speed_km_per_s": 9.2, "mean_spins_with_what_they_induce_μB": {"Co": 3.0, "Fe": 5.0}, "chief_couplings": [{"pair": "Co–Fe", "distance_Å": 3.63, "neighbours": 2, "spins": "parallel", "J_meV": -1.1}, {"pair": "Co–Fe", "distance_Å": 3.85, "neighbours": 4, "spins": "opposed", "J_meV": -15.1}, {"pair": "Co–Fe", "distance_Å": 5.9, "neighbours": 8, "spins": "parallel", "J_meV": -0.08}, {"pair": "Fe–Fe", "distance_Å": 3.68, "neighbours": 4, "spins": "opposed", "J_meV": -15.1}, {"pair": "Fe–Fe", "distance_Å": 3.99, "neighbours": 1, "spins": "parallel", "J_meV": -0.28}, {"pair": "Fe–Fe", "distance_Å": 4.65, "neighbours": 4, "spins": "parallel", "J_meV": -0.24}, {"pair": "Fe–Fe", "distance_Å": 6.13, "neighbours": 4, "spins": "parallel", "J_meV": -0.23}, {"pair": "Fe–Fe", "distance_Å": 6.58, "neighbours": 2, "spins": "parallel", "J_meV": -0.6}]}, "ground_state": {"method": "r²SCAN+U", "program": "dft", "energy_above_hull_meV_per_atom": 68, "magnetic_order": "antiferromagnetic"}, "notes_on_the_results": {"notes": ["They are fitted to E = −Σ J e·e over pairs of unit vectors, so a positive J favours parallel spins. There are 15 couplings, out to 7.3 Å, which take in those of longer bonds. Of the couplings, 7 are too small to tell from none, and taken as none. The fit has no separate term for one bond within that reach, at 6.58 Å, so its coupling is either missing or taken in by others. The fit misses the energies by 0.15 meV per spin, where those energies span 81 meV per spin.", "All of one atom's couplings add up to: Co +57.6, Fe +85.6 meV. In such a sum each counts as positive where it favours this order. In the model, parallel spins lie 80 meV per spin above this order, with the structure held.", "In the model this order is stable against every small turn, so no spiral, canting or other order lies lower.", "With the same couplings, quantum spins that all had one S would have mean-field and Curie–Weiss temperatures (S + 1)/S times as large as these classical ones. But the model's moments differ in size, and if the real spins do too, no such factor holds.", "The remaining notes are on the crystal's structure and ground state.", "The crystal's relaxation began in space group I-4 with 11 atoms in the primitive cell, and ended within 0.03 Å of the higher symmetry of space group I-42m."]}, "run_times": {"this_property": ["r²SCAN+U single point, 21 runs (spin-polarised): from 7 s (11 atoms, 75 k-points) to 30 s (22 atoms, 36 k-points) on 4 vCPUs (AMD EPYC), summing to 6.2 min.", "r²SCAN+U single point, 2 runs (22 atoms, 36 k-points, spin-polarised): 14 to 15 s each on 16 vCPUs (AMD EPYC).", "UppASD, classical Heisenberg Monte Carlo temperature scan with the model's ground state and spin waves (6 spins and 58 couplings per cell, supercells of some thousands of spins): 19 s on 16 vCPUs (Intel Xeon).", "Together these used 38 vCPU-minutes."]}}